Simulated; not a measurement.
{"formula": "Ba2InSbS5", "space_group": "Cmc2_1", "property": "Bader charges", "method": {"name": "r²SCAN+rVV10, with Bader's analysis of the density", "program": "our DFT code", "known_error": "In our tests on over 100 crystals, our DFT code's and VASP's mean charges of an element differed by 0.01 e in the median, and by about 0.3 e at most, in perchlorates, where our DFT code's match a calculation with all the electrons."}, "notes": ["Sites are numbered by element in the order of the structure's list, and are given only where an element's atoms differ by 0.05 e or more.", "A Bader charge is not an oxidation state: in a salt it's usually smaller, and in an alloy it also counts how the atoms share the space.", "Our own script averages the atoms' charges, and gives any maximum of the density on a bond between two like atoms of a non-metal or metalloid to those atoms.", "The values leave out spin–orbit coupling.", "The remaining notes are on the crystal's structure and ground state.", "The gap in r²SCAN+rVV10 is typically 20 to 30% too narrow, by our tests."], "structure": {"cell": {"a": 4.148, "b": 18.252, "c": 12.728}, "sites": [["Ba", "4a", 0, 0.1127, 0], ["Ba", "4a", 0, 0.131, 0.3808], ["In", "4a", 0, 0.4413, 0.2404], ["Sb", "4a", 0, 0.2189, 0.6664], ["S", "4a", 0, 0.0419, 0.6339], ["S", "4a", 0, 0.2833, 0.0289], ["S", "4a", 0, 0.3131, 0.3197], ["S", "4a", 0, 0.3528, 0.6877], ["S", "4a", 0, 0.4959, 0.909]], "relaxed_in": "r²SCAN+rVV10", "starting_structure": "a calculated one from the Alexandria database"}, "values": {"mean_charges_e": {"Ba": 1.5, "In": 1.3, "Sb": 1.25, "S": -1.11}, "charges_of_unlike_sites_e": {"S1": -1.01, "S2": -1.1, "S3": -1.09, "S4": -1.15, "S5": -1.19}, "mean_basin_volumes_Å3": {"Ba": 26.0, "In": 18.2, "Sb": 20.9, "S": 30.0}}, "ground_state": {"method": "r²SCAN+rVV10", "program": "our DFT code", "energy_above_hull_meV_per_atom": 10, "magnetic_order": "none"}, "run_times": {"this_property": ["Our DFT code, r²SCAN+rVV10 single point with Bader charges (18 atoms, 80 k-points): 21 s on 16 vCPUs (AMD EPYC)."]}}